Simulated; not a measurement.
{"formula": "Ca2PtZn3Ge4", "space_group": "P-4m2", "property": "relaxed structure and formation energy", "method": {"name": "r²SCAN", "program": "dft", "known_error": "On alloys and other crystals with few anions or none in our tests, it missed measured formation enthalpies by 0.05 eV per atom and volumes by 1.5% on average. Its competing phases and elements may have used any of our builds. Put on one zero, their energies agreed within 0.13 meV per atom in nine of ten, but about one magnetic run in fifty ended in another state."}, "notes": ["A learned potential took the relaxation's first steps, and DFT finished it. No distortion of lower symmetry was looked for, except any that an order of spins or orbitals brings, so the crystal may be unstable against one.", "The values with spin–orbit coupling rest on a further run, with no atom moved. All the others leave it out.", "The hull is built from a list of measured and predicted phases of these elements, in the same method. Most of those were relaxed by a learned potential and then loosely by DFT, which in a few left the potential's cell as it was.", "In our tests the cohesive energies of 22 transition metals missed by 0.4 eV per atom on average, and a compound carries its elements' errors in proportion.", "The states at the Fermi level are averaged over about 0.1 eV.", "A label such as Zn1 counts that element's sites, in the structure's order.", "The formation energy is relative to fcc Ca, fcc Pt, hcp Zn and diamond Ge.", "Our list of phases has no other structure of this formula, so none was compared."], "values": {"formation_energy_eV_per_atom": -0.458, "energy_above_hull_meV_per_atom": 69, "cohesive_energy_eV_per_atom": 3.44, "band_gap_eV": 0.0, "states_at_fermi_level_per_eV_per_atom": 0.34, "unenhanced_sommerfeld_coefficient_mJ_per_K2_per_mol_of_atoms": 0.8, "density_g_per_cm3": 6.68, "volume_Å3_per_atom": 18.93, "magnetic_order": "none", "formation_energy_with_spin_orbit_eV_per_atom": -0.452, "band_gap_with_spin_orbit_eV": 0.0, "states_at_fermi_level_with_spin_orbit_per_eV_per_atom": 0.34, "dimensions_of_bonding": 3, "is_polar": false, "nearest_neighbours_Å": {"Zn–Ge": 2.43, "Pt–Ge": 2.54, "Ca–Ge": 3.19}, "neighbours": {"Ca": "8 Ge (4 at 3.19 and 4 at 3.47 Å), 6 Zn (4 at 3.25 and 2 at 3.32 Å) and 2 Pt at 3.32 Å [1 more Ge at 3.98 Å]", "Pt": "4 Ge at 2.54 Å, 4 Zn at 2.98 Å and 4 Ca at 3.32 Å", "Zn1": "4 Ge at 2.54 Å, 4 Pt at 2.98 Å and 4 Ca at 3.32 Å", "Zn2": "5 Ge (1 at 2.43 and 4 at 2.57 Å) and 4 Ca at 3.25 Å", "Ge1 and Ge2": "4 Zn at 2.57 Å, 4 Ge at 2.98 Å and 4 Ca at 3.47 Å [distorted cuboctahedron]", "Ge3": "3 Zn (1 at 2.43 and 2 at 2.54 Å), 2 Pt at 2.54 Å and 4 Ca at 3.19 Å"}, "lowest_mixture_of_other_formulas": [{"formula": "CaZnGe", "space_group": "P6_3/mmc", "share_of_atoms": 0.36, "formation_energy_eV_per_atom": -0.624, "structure_is_from": "the Materials Project"}, {"formula": "PtZn3", "space_group": "I4/mmm", "share_of_atoms": 0.24, "formation_energy_eV_per_atom": -0.441, "structure_is_from": "the Materials Project"}, {"formula": "Ca2PtGe3", "space_group": "P6/mmm", "share_of_atoms": 0.24, "formation_energy_eV_per_atom": -0.817, "structure_is_from": "OQMD"}, {"formula": "Ge", "share_of_atoms": 0.16}], "energy_above_that_mixture_meV_per_atom": 69}, "structure": {"cell": {"a": 4.218, "c": 10.641}, "sites": [["Ca", "2g", 0, 0.5, 0.2408], ["Pt", "1a", 0, 0, 0], ["Zn", "1b", 0.5, 0.5, 0], ["Zn", "2g", 0, 0.5, 0.6379], ["Ge", "1c", 0.5, 0.5, 0.5], ["Ge", "1d", 0, 0, 0.5], ["Ge", "2g", 0, 0.5, 0.8664]], "relaxed_in": "r²SCAN", "before_relaxation": {"source": "a calculated one from the Alexandria database", "space_group": "P-4m2", "cell": {"a": 4.301, "c": 10.603}, "sites": [["Ca", "2g", 0, 0.5, 0.241], ["Pt", "1a", 0, 0, 0], ["Zn", "1b", 0.5, 0.5, 0], ["Zn", "2g", 0, 0.5, 0.6375], ["Ge", "1c", 0.5, 0.5, 0.5], ["Ge", "1d", 0, 0, 0.5], ["Ge", "2g", 0, 0.5, 0.8686]]}}, "notes_on_the_results": {"notes": ["No lower state came from starting with parallel spins."]}, "run_times": {"relaxation_and_ground_state": ["The learned potential PET-MAD, first guess at the structure, which DFT may not use (10 atoms): 9 s on 4 vCPUs (Intel Xeon).", "r²SCAN single point, 5 runs (10 atoms): from 13 s (196 k-points, light settings) to 28 s (486 k-points) on 4 vCPUs (AMD EPYC), summing to 98 s.", "r²SCAN relaxation (10 atoms, 196 k-points, 5 steps): 32 s on 4 vCPUs (AMD EPYC).", "r²SCAN single point with band energies (10 atoms, 256 k-points, bands at 126 k-points): 16 s on 16 vCPUs (AMD EPYC).", "r²SCAN single point with density of states (10 atoms, 147 k-points, 1,176-point k-mesh for the density of states): 21 s on 4 vCPUs (AMD EPYC).", "r²SCAN+SOC single point with density of states (10 atoms, 147 k-points, 1,176-point k-mesh for the density of states): 39 s on 16 vCPUs (AMD EPYC).", "Together these used 25 vCPU-minutes."]}}